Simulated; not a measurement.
{"formula": "Ni3Rh2Pt4", "space_group": "C2/m", "property": "magnetocrystalline anisotropy and orbital moments", "method": {"name": "r²SCAN with spin–orbit coupling, in the projected form, by second variation, summed by tetrahedra, without the spins' canting", "program": "dft", "known_error": "On 20 ferromagnetic metals in our tests, given their measured structures and orders, it had the measured easy direction for 16 and the anisotropy constant within a factor of two for 10, but another order can reverse its sign. r²SCAN has no unique form for spins that can tilt. On 60 random magnets with small cells, in the DFT code but with smearing, older PAW data and coarser k-meshes, the spin–orbit part in its multicollinear form, which we trust less, differed from the projected form's by a median of 21%, and had the other sign for 6."}, "notes": ["The anisotropy field is 2K/M, the magnetic hardness is √(K/μ₀M²), and the bound on the energy product is for a coercivity as large as that field.", "With so heavy an element, second variation can be a third off a self-consistent result.", "The anisotropy is for 0 K, and includes the dipolar energy. We haven't tested the orbital moments against measurements.", "An element's sites are numbered as they come in the structure.", "The remaining notes are on the crystal's structure and ground state.", "The magnetic orders were compared without spin–orbit coupling, which is strong on Rh, and can change which is lowest.", "r²SCAN can give a metal moments that are too large, or that the real one lacks, and can choose the wrong order."], "values": {"anisotropy_constant_MJ_per_m3": 2.64, "anisotropy_energy_meV_per_magnetic_atom": 0.4, "easy_axis": "b", "hard_axis": "[0.19 0 1]", "direction_is_clear_of_the_k_point_error": true, "anisotropy_field_T": 12, "magnetic_hardness_parameter": 3.23, "bound_on_the_energy_product_kJ_per_m3": 63, "spin_magnetisation_T": 0.56, "orbital_moments_μB": {"spins along b": {"Ni1": 0.059, "Ni2": 0.034, "Rh": 0.053, "Pt1": 0.073, "Pt2": 0.073}, "spins along [1 0 −0.07]": {"Ni1": 0.041, "Ni2": 0.027, "Rh": 0.047, "Pt1": 0.061, "Pt2": 0.1}}}, "structure": {"cell": {"a": 11.465, "b": 3.723, "c": 6.066, "beta": 108.69}, "sites": [["Ni", "2a", 0, 0, 0], ["Ni", "4i", 0.1104, 0, 0.6707], ["Rh", "4i", 0.3337, 0, 0.0025], ["Pt", "4i", 0.2257, 0, 0.3301], ["Pt", "4i", 0.4507, 0, 0.6743]], "relaxed_in": "r²SCAN", "starting_structure": "a calculated one from the Alexandria database"}, "ground_state": {"method": "r²SCAN", "program": "dft", "energy_above_hull_meV_per_atom": 37, "magnetic_order": "ferromagnetic"}, "notes_on_the_results": {"notes": ["Spin–orbit coupling is added to the collinear state by second variation. In r²SCAN the spin moments within atomic spheres are Ni1 1.04, Ni2 1.00, Rh 0.90, Pt1 0.32, Pt2 0.39 μB. The magnetic atoms are taken to be those of Ni1, Ni2 and Rh.", "The easiest direction is b. Spins along [1 0 −0.07] cost 0.40 meV per magnetic atom more, and along [0.19 0 1], the hardest, 0.73. The barrier between the first two is K = 2.64 MJ/m³, to within about 0.16 from the k-points and how they are summed.", "In meV per magnetic atom, the energy along [1 0 −0.07] less that along b is made of +0.397 from spin–orbit coupling in second variation with smearing, +0.008 from removing the smearing and +0.000 from the dipolar fields between the atoms (without a sample's shape). Half the change in each element's spin–orbit energy is Ni +0.185, Rh +0.153, Pt −0.026. That splits what two elements cause together equally between them, and would add up to the first part if second order were exact.", "Orbital moments are means over a site's atoms, projected on orthogonalised (Löwdin) atomic orbitals, in second variation, and positive where parallel to the atom's spin.", "The dipolar part is summed over the spin density of the run without spin–orbit coupling. It leaves out each atom's field on itself, taking an atom to be all the points that lie nearest to it.", "In its projected form, r²SCAN sees the spin density only along the direction that is being tested, so a tilt of the spins away from that direction has no exchange field. Symmetry lets the spins cant when they lie along some of these directions. The projected form leaves out the energy of that canting, which can exceed the whole anisotropy, and reverse its sign.", "The finest k-mesh has 9,720 points. The directions' energies are summed on it by tetrahedra, which have no smearing but converge more slowly with the k-mesh. The density, the spin and orbital moments and the elements' shares have a Gaussian smearing of 0.1 eV. The PAW data and the cutoff, of 627 eV, are the defaults of the DFT code."]}, "run_times": {"this_property": ["r²SCAN single point (9 atoms, 360 k-points, spin-polarised): 56 s on 8 vCPUs (Intel Xeon).", "NumPy and SciPy, dipolar sum over the spin density: 4 s on 8 vCPUs (Intel Xeon).", "r²SCAN single point with force-theorem magnetic anisotropy, continued from the converged state, 2 runs (9 atoms, 360 k-points, spin-polarised): 5.5 min (2,880-point k-mesh for the non-self-consistent bands) and 12 min (9,720-point k-mesh for the non-self-consistent bands) on 8 vCPUs (Intel Xeon).", "Together these used 2.5 vCPU-hours."]}}